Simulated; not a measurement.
{"formula": "Na2OsO5", "space_group": "Cc", "property": "relaxed structure and formation energy", "method": {"name": "r²SCAN", "program": "dft", "known_error": "On oxides and halides in our tests, it missed measured formation enthalpies by 0.07 eV per atom and volumes by 1% on average. Its competing phases and elements may have used any of our builds. Put on one zero, their energies agreed within 0.13 meV per atom in nine of ten, but about one magnetic run in fifty ended in another state."}, "notes": ["A learned potential took the relaxation's first steps, and DFT finished it. No distortion of lower symmetry was looked for, except any that an order of spins or orbitals brings, so the crystal may be unstable against one.", "The values with spin–orbit coupling rest on a further run, with no atom moved. All the others leave it out.", "The hull is built from a list of measured and predicted phases of these elements, in the same method. Most of those were relaxed by a learned potential and then loosely by DFT, which in a few left the potential's cell as it was.", "In our tests the cohesive energies of 22 transition metals missed by 0.4 eV per atom on average, and a compound carries its elements' errors in proportion.", "A label such as Na1 counts that element's sites, in the structure's order.", "The formation energy is relative to bcc Na, hcp Os and O₂ molecules.", "Our list of phases has no other structure of this formula, so none was compared.", "The gap in r²SCAN is typically 20 to 30% too narrow, by our tests."], "structure": {"cell": {"a": 11.593, "b": 5.406, "c": 7.939, "beta": 116.08}, "sites": [["Na", "4a", 0, 0.0062, 0], ["Na", "4a", 0.2219, 0.4691, 0.4804], ["Os", "4a", 0.3652, 0.0361, 0.2038], ["O", "4a", 0.0199, 0.3833, 0.8845], ["O", "4a", 0.2103, 0.1055, 0.6186], ["O", "4a", 0.3012, 0.289, 0.2839], ["O", "4a", 0.3644, 0.1723, 0.0036], ["O", "4a", 0.4293, 0.2663, 0.7031]], "relaxed_in": "r²SCAN", "before_relaxation": {"source": "a calculated one from the Alexandria database", "space_group": "Cc", "cell": {"a": 11.773, "b": 5.514, "c": 8.263, "beta": 116.33}, "sites": [["Na", "4a", 0, 0.01, 0], ["Na", "4a", 0.2207, 0.4586, 0.4816], ["Os", "4a", 0.3656, 0.0424, 0.2042], ["O", "4a", 0.0206, 0.3815, 0.8836], ["O", "4a", 0.2104, 0.0986, 0.6192], ["O", "4a", 0.302, 0.2897, 0.2865], ["O", "4a", 0.3652, 0.1814, 0.011], ["O", "4a", 0.4294, 0.2586, 0.7033]]}}, "values": {"formation_energy_eV_per_atom": -1.409, "energy_above_hull_meV_per_atom": 0, "cohesive_energy_eV_per_atom": 4.47, "band_gap_eV": 1.84, "gap_is_direct": false, "least_direct_gap_eV": 1.91, "density_g_per_cm3": 4.7, "volume_Å3_per_atom": 13.96, "magnetic_order": "none", "formation_energy_with_spin_orbit_eV_per_atom": -1.408, "band_gap_with_spin_orbit_eV": 1.79, "least_direct_gap_with_spin_orbit_eV": 1.8, "dimensions_of_bonding": 3, "is_polar": true, "nearest_neighbours_Å": {"Os–O": 1.75, "Na–O": 2.27}, "neighbours": {"Na1 and Na2": "6 O at 2.27 to 2.53 Å", "Os": "5 O (1 at 1.75, 2 at 1.79 and 2 at 1.80 Å) [OsO₅ square pyramid]", "O1, O2 and O4": "1 Os at 1.75 to 1.79 Å and 2 Na at 2.27 to 2.50 Å", "O3 and O5": "1 Os at 1.80 Å and 3 Na at 2.34 to 2.53 Å"}, "shortest_distances_of_other_pairs_Å": {"Na–Na": 3.16, "Na–Os": 3.24, "Os–Os": 3.99}, "lowest_mixture_of_other_formulas": [{"formula": "Na3OsO5", "space_group": "P3_121", "share_of_atoms": 0.562, "formation_energy_eV_per_atom": -1.554, "structure_is_from": "the Materials Project"}, {"formula": "NaOsO4", "space_group": "I4_1/a", "share_of_atoms": 0.375, "formation_energy_eV_per_atom": -1.349, "structure_is_by_analogy": true}, {"formula": "O2", "space_group": "C2/m", "share_of_atoms": 0.062, "formation_energy_eV_per_atom": -0.028, "structure_is_from": "the Materials Project"}], "energy_above_that_mixture_meV_per_atom": -27}, "notes_on_the_results": {"notes": ["Through its 6 O, Na1 shares a face with 1 Na, edges with 1 Na and 1 Os, and corners with 4 Na (Na–O–Na 107 to 117°) and 4 Os. Through its 6 O, Na2 shares a face with 1 Na, edges with 1 Na and 2 Os, and corners with 4 Na (Na–O–Na 108 to 117°) and 2 Os. Through its 5 O, Os shares edges with 3 Na, and corners with 6 Na.", "The relaxed crystal is itself among the listed phases, one from Alexandria.", "No moments survive from a start with parallel spins.", "The band gap is indirect, from a point near k = (0, 0.56, 0) to Γ. The least direct gap lies at a point near k = (0, 0.58, 0). Here k is in the reciprocal axes of the conventional cell."]}, "run_times": {"relaxation_and_ground_state": ["The learned potential PET-MAD, first guess at the structure, which DFT may not use (16 atoms): 21 s on 4 vCPUs (Intel Xeon).", "r²SCAN single point, 3 runs (16 atoms): from 6 s (30 k-points) to 43 s (200 k-points) on 4 vCPUs (Intel Xeon), summing to 74 s.", "r²SCAN relaxation (16 atoms, 45 k-points, 7 steps): 24 s on 4 vCPUs (Intel Xeon 6975P-C).", "r²SCAN single point with band energies, 2 runs (16 atoms, 45 k-points): 9 s (bands at 24 k-points) and 31 s (bands at 92 k-points) on 4 vCPUs (Intel Xeon 6975P-C).", "r²SCAN+SOC single point with band energies (16 atoms, 30 k-points, bands at 13 k-points): 39 s on 4 vCPUs (Intel Xeon 6975P-C).", "Together these used 13 vCPU-minutes."]}}